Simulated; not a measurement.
{"formula": "HgGa2Se4", "space_group": "I-4", "property": "relaxed structure and ground state", "method": {"name": "PBEsol", "program": "dft", "in_general": "The crystal is relaxed with density functional theory in a plane-wave PAW code, using PBEsol, a GGA functional, with spin. DFT starts from a learned potential's guess (PET-MAD or PET-OMat) where that lies near the starting structure, and from the starting structure too where the guess goes far. A few collinear magnetic orders are tried wherever a moment survives, and the relaxation keeps the starting symmetry unless such an order lowers it. All this is at 0 K, for perfectly ordered crystals, without zero-point energy, spin–orbit coupling, a Hubbard U or long-range dispersion forces."}, "values": {"volume_Å3_per_atom": 25.3, "density_g_per_cm3": 6.15, "formation_energy_eV_per_atom": -0.49, "band_gap_eV": 0.93, "least_direct_gap_eV": 0.93, "magnetic_order": "none"}, "structure": {"cell": {"a": 5.724, "c": 10.81}, "sites": [["Hg", "2a", 0, 0, 0], ["Ga", "2b", 0, 0, 0.5], ["Ga", "2c", 0, 0.5, 0.25], ["Se", "8g", 0.2208, 0.2442, 0.6409]], "relaxed_in": "PBEsol", "starting_structure": "a calculated one from the Materials Project", "before_relaxation": {"space_group": "I-4", "cell": {"a": 5.803, "c": 10.873}, "sites": [["Hg", "2a", 0, 0, 0], ["Ga", "2b", 0, 0, 0.5], ["Ga", "2c", 0, 0.5, 0.25], ["Se", "8g", 0.225, 0.237, 0.6388]]}}, "notes_on_the_results": {"notes": ["Relaxed HgGa₂Se₄: space group I-4, 7 atoms in the primitive cell, 25.30 Å³ per atom, 6.15 g/cm³", "Neighbours: Hg has 4 Se at 2.65 Å [HgSe₄ tetrahedron]. Ga1 has 4 Se at 2.42 Å [GaSe₄ tetrahedron, angles 102 to 113°]. Ga2 has 4 Se at 2.43 Å [GaSe₄ tetrahedron, angles 104 to 122°]. Se has 2 Ga at 2.42 and 2.43 Å and 1 Hg at 2.65 Å. The shortest Hg–Ga distance is 3.94 Å and Ga–Ga 3.94 Å.", "Formation energy: −0.490 eV per atom, from solid Hg (space group R-3m), α-Ga (space group Cmce) and trigonal Se (space group P3_121).", "Magnetism: no moments survive from a start with parallel spins.", "Band gap (PBEsol): 0.93 eV, direct, at Γ."]}, "run_times": {"this_calculation": ["PBEsol single point, 3 runs (7 atoms): from 10 s (4×4×4 k-mesh, spin-polarised) to 12 s (245 k-points) on 4 vCPUs (Intel Xeon), summing to 33 s.", "PBEsol relaxation (7 atoms, 5×5×5 k-mesh, 5 steps): 14 s on 4 vCPUs (Intel Xeon).", "PBEsol single point with band energies, 2 runs (7 atoms, 128 k-points): 7 s (bands at 3 k-points) and 17 s (bands at 126 k-points) on 4 vCPUs (Intel Xeon).", "Together these used 4.7 vCPU-minutes."]}}